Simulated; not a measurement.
{"formula": "FrScF4", "space_group": "Cmcm", "property": "band gap", "method": {"name": "HSE06, without phonons or spin–orbit coupling, but for the values that name the coupling", "program": "dft"}, "notes": ["HSE06's band edges were sought on its k-mesh, at points where the ground state's bands lie at or near their edges, and where its own levels pointed to a narrower gap. So a place that symmetry doesn't fix is usually taken from those bands, and is only rough.", "The change that spin–orbit coupling makes to the gap is from HSE06 made self-consistent with it.", "Coordinates of k are in the reciprocal axes of the conventional cell.", "The remaining notes are on the crystal's structure and ground state.", "Nearly all the compounds of Fr from which the hull is built are copies of like elements' compounds, so a missing competing phase is likelier than usual."], "values": {"band_gap_eV": 8.24, "gap_type": "indirect", "valence_top_at": "near k = (0.46, 0, 0.03)", "conduction_bottom_at": "zone-boundary point k = (0, 1, 0)", "least_direct_gap_eV": 8.36, "least_direct_gap_at": "Γ", "band_gap_with_spin_orbit_eV": 7.92, "least_direct_gap_with_spin_orbit_eV": 7.97}, "structure": {"cell": {"a": 4.124, "b": 14.364, "c": 8.201}, "sites": [["Fr", "4c", 0, 0.2912, 0.25], ["Sc", "4a", 0, 0, 0], ["F", "4b", 0, 0.5, 0], ["F", "4c", 0, -0.0042, 0.25], ["F", "8f", 0, 0.1373, 0.5019]], "relaxed_in": "r²SCAN", "starting_structure": "a guess, made by putting other elements into another crystal's structure, with its cell estimated from like compounds, by learned potentials and a fit to DFT's volumes"}, "ground_state": {"method": "r²SCAN", "program": "dft", "energy_above_hull_meV_per_atom": 4, "band_gap_eV": 6.54, "band_gap_with_spin_orbit_eV": 6.35, "magnetic_order": "none"}, "notes_on_the_results": {"on_the_method": {"known_error": "In our tests on 19 halides to which it gave over 6 eV, HSE06 was 2 eV narrower than the measured gap on average."}}, "run_times": {"this_property": ["HSE06 single point with band energies, 2 runs (12 atoms): 10 s (20 k-points, bands at 2 k-points) and 29 s (36 k-points, bands at 5 k-points) on 16 vCPUs.", "HSE06+SOC single point with band energies (12 atoms, 20 k-points, bands at 2 k-points): 3.9 min on 32 vCPUs (AMD EPYC).", "Together these used 2.3 vCPU-hours."]}}